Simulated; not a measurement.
{"formula": "La2Cu2Si3", "space_group": "Cmcm", "property": "orbital make-up of the electronic states", "method": {"name": "r²SCAN, with Löwdin's projections of the states", "program": "our DFT code", "known_error": "In our tests on 61 crystals, our DFT code and VASP agreed within 0.05 eV on a centre and 1 point on a share nine times in ten, but another choice of orbitals often changes a share by 10 to 60% of itself, and typically moves a centre by 0.1 eV, or by 0.3 for an early metal's d and 0.7 for a metal's p."}, "notes": ["Our DFT code projects the states on free atoms' orbitals, made orthogonal by Löwdin's method, and our own script averages over energy, so counts and shares are approximate.", "A shell's centre is the mean energy of the middle 80% of its filled states, over all its element's atoms, and its marks are the means around their 10% and 90% points. Its count includes its share of the bonds, so a formally empty shell has one too.", "Energies are from the Fermi level, and states are counted down to −12 eV, or −17 for La 5d and Si 3p. A shell may have gaps between its marks, so its centre is a mean and needn't be a level. Weight in a distant band can pull a mark far out, and the centre too.", "Densities of states are of both spins, and are converged to about 5%, except beside narrow peaks and in dips. Those at the Fermi level are averaged over about 0.1 eV, so beside a steep edge they take in its tail.", "The rest of the states lies in shells that aren't named, such as most elements' outer s, or in no orbital, as between the atoms. Most metals' empty p shells aren't projected on, so their neighbours' counts and shares take in part of that weight.", "The d shell of La is wide enough to take in part of the neighbours' states, so its weight in the filled states and at the Fermi level can be too high.", "The f shell of La is empty in the free atom, so its count is mixed in from other states, and its weight in the filled states and at the Fermi level depends much on the projection."], "values": {"filled_shells": {"La 5d": {"electrons_per_atom": 2.4, "centre_eV": -2.75, "lower_mark_eV": -7.7, "upper_mark_eV": -0.6}, "La 4f": {"electrons_per_atom": 0.2, "centre_eV": -2.08, "lower_mark_eV": -5.4, "upper_mark_eV": -0.5}, "Cu 3d": {"electrons_per_atom": 9.7, "centre_eV": -3.27, "lower_mark_eV": -4.1, "upper_mark_eV": -2.3}, "Si 3p": {"electrons_per_atom": 3.0, "centre_eV": -2.98, "lower_mark_eV": -6.5, "upper_mark_eV": -1.0}}, "states_at_the_fermi_level_per_eV_per_atom": 0.18, "mean_states_per_eV_per_atom_in_ranges_from_the_fermi_level": {"−1.5 to 0 eV": 0.48, "−0.3 to 0 eV": 0.14, "0 to 0.3 eV": 0.23, "0 to 1.5 eV": 0.43}, "shares_at_the_fermi_level_percent": {"La 5d": 43, "Si 3p": 30, "La 4f": 9, "Cu 3d": 8, "the rest": 10}, "states_at_the_fermi_level_per_eV_per_atom_of_its_element": {"La 5d": 0.27, "La 4f": 0.054, "Cu 3d": 0.052, "Si 3p": 0.13}}, "structure": {"cell": {"a": 4.447, "b": 18.252, "c": 6.745}, "sites": [["La", "4c", 0, 0.0518, 0.25], ["La", "4c", 0, 0.8368, 0.25], ["Cu", "8f", 0, 0.3181, 0.5674], ["Si", "4c", 0, 0.2214, 0.25], ["Si", "8f", 0, 0.4407, 0.0735]], "relaxed_in": "r²SCAN", "starting_structure": "a calculated one from the Alexandria database"}, "ground_state": {"method": "r²SCAN", "program": "our DFT code", "energy_above_hull_meV_per_atom": 86, "magnetic_order": "none"}, "notes_on_the_results": {"notes": ["Within 1.5 eV of the Fermi level the density of states, per eV and atom and averaged over about 0.1 eV, is highest (0.95) at −1.45 eV. Within 1.5 eV of the Fermi level it is lowest (0.14) at −0.15 eV."]}, "run_times": {"this_property": ["Our DFT code, r²SCAN single point with density of states (14 atoms, 384 k-points, 2,250-point k-mesh for the density of states): 56 s on 16 vCPUs (AMD EPYC)."]}}